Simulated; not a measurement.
{"formula": "C8H7CoNO5", "space_group": "P-1", "property": "magnetic ground state among collinear orders", "method": {"name": "r²SCAN+rVV10", "program": "dft", "known_error": "On insulators without a U in our tests, it told rightly whether a magnet has a net moment or is an antiferromagnet in 124 of 135, missed measured ordered moments by 0.4 μB on average, and gave an order to 9 of 22 that really have none. Its competing phases and elements may have used one too. Put on one zero, their energies agreed within 0.13 meV per atom in nine of ten, but about one magnetic run in fifty ended in another state."}, "notes": ["The moments are spins alone, and a site's is that within a sphere whose radius is about 0.4 of its atom's shortest bond.", "A label such as O2 counts that element's sites, in the structure's order.", "Without a U, the gap in r²SCAN+rVV10 of a compound with moments on an open d shell can be several times too narrow."], "caution": "Some of these results are doubtful; see the notes after them.", "structure": {"cell": {"a": 6.412, "b": 6.974, "c": 9.641, "alpha": 107.5, "beta": 94.97, "gamma": 98.2}, "sites": [["N", "2i", 0.1369, 0.2596, 0.2061], ["H", "2i", 0.0342, 0.2132, 0.11], ["H", "2i", 0.0807, 0.37, 0.2808], ["H", "2i", 0.0839, 0.4875, 0.8789], ["H", "2i", 0.1853, 0.8587, 0.5559], ["H", "2i", 0.3366, 0.9765, 0.705], ["H", "2i", 0.3087, 0.1198, 0.9626], ["H", "2i", 0.4233, 0.5585, 0.3951], ["Co", "2i", 0.1072, 0.0125, 0.2982], ["C", "2i", 0.1679, 0.2884, 0.6094], ["C", "2i", 0.2433, 0.5403, 0.8616], ["C", "2i", 0.2871, 0.8117, 0.1014], ["C", "2i", 0.3151, 0.4483, 0.73], ["C", "2i", 0.3428, 0.3328, 0.1813], ["C", "2i", 0.3773, 0.6984, 0.9712], ["C", "2i", 0.4141, 0.2412, 0.0485], ["C", "2i", 0.478, 0.4874, 0.2918], ["O", "2i", 0.0233, 0.762, 0.3691], ["O", "2i", 0.0889, 0.8181, 0.0848], ["O", "2i", 0.1938, 0.8973, 0.6626], ["O", "2i", 0.24, 0.2141, 0.4913], ["O", "2i", 0.3967, 0.9081, 0.2245]], "relaxed_in": "r²SCAN+rVV10", "starting_structure": "a measured one from the Crystallography Open Database"}, "values": {"magnetic_order": "antiferromagnetic", "kind_of_order_is_decided_in_this_method": true, "net_moment_μB_per_formula_unit": 0.0, "site_moments_μB": {"Co": [2.53, -2.53], "O2": [0.04, -0.04], "O5": [0.03, -0.03]}, "list_of_orders": [{"order": "the ground state's order (spins opposed in all of the Co–Co pairs at 4.28 Å, all at 5.74 Å, all at 6.15 Å and none at 6.97 Å)", "energy_meV_per_magnetic_atom": -1.4}, {"order": "spins opposed in all of the Co–Co pairs at 4.28 Å, all at 5.74 Å, none at 6.15 Å and all at 6.97 Å", "energy_meV_per_magnetic_atom": -1.1}, {"order": "spins opposed in all of the Co–Co pairs at 4.28 Å, none at 5.74 Å, none at 6.15 Å and all at 6.97 Å", "energy_meV_per_magnetic_atom": -1.0}, {"order": "spins opposed in all of the Co–Co pairs at 4.28 Å, all at 5.74 Å, all at 6.15 Å and all at 6.97 Å", "energy_meV_per_magnetic_atom": -1.0}, {"order": "parallel spins", "energy_meV_per_magnetic_atom": 0}]}, "ground_state": {"method": "r²SCAN+rVV10", "program": "dft", "energy_above_hull_meV_per_atom": 143}, "notes_on_the_results": {"notes": ["By their coarse meshes of k-points, the list's energies can be several meV off.", "Spins are opposed in all of the Co–Co pairs at 4.28 Å and in all at 5.74 Å. The spins form alternating (001) layers, 3.7 to 5.4 Å apart.", "This is the lowest state found from 17 collinear starts. The list's distances and energies, per Co, are from rougher runs with fewer k-points, on the structure relaxed from parallel spins. With the two compared states relaxed and with the full k-points, this state lies 1.5 meV per Co below parallel spins. The list leaves out further states, from −0.9 up."]}}